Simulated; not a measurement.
{"material": "amorphous SiO₂/largely crystalline HfO₂ with an oxide layer of 75% Ho and 25% U", "family": "dipole layers between amorphous silica and largely crystalline hafnia", "design": {"dopant": "U", "codopant": "Ho", "share": 75}, "added_cations_1e14_per_cm2": {"Ho": 5.44, "U": 1.81}, "method": "Learned potentials made this structure. NEP89 quenched the two films, and PET-MAD relaxed them, and then, with every mass set to 25 u, melted the middle of the stack at 5000 K, held it at 3200 K for 4.5 ps, cooled it to 1400 K in 9 ps and then to 100 K, and relaxed it. r²SCAN in our DFT code at 500 eV (PAW, Γ point, dipole correction) then relaxed it for up to 12 steps, towards 0.12 eV/Å. Atoms tagged 0 stayed where the potentials put them, and those tagged 2 moved as one body. The undoped stacks' and crystalline oxides' values were calculated beforehand in our DFT code, with the same PAW files. A threshold shift is the vacuum step of a blank, which is the same stack with a layer of HfO₂, less this stack's. The learned potential is poor for open 4f shells, so it melted Y in place of Ho, and only the DFT relaxation tells the two apart. There Ho is trivalent, with its 4f electrons held in the core, so their levels are left out of the gap.", "check_against_measurements": {"summary": "This method missed its check against measured shifts twice. At first, against the stack with no layer, only three of La, Al, Y, Mg and Sc had the right sign, where four were asked. The blank was brought in after that, and Ti, Ta, Sr and three lanthanides were tried, the last with Y standing in for them in the melt. Differences between layers were then 0.32 V off (root mean square), where 0.25 was allowed and predicting no change gives 0.44. Against the blank, ten of the 11 shifts were too negative, and two of the three measured as positive weren't reproduced. The most negative shift was about twice the largest reported for it, and for the four new elements with negative measured shifts, differences were no better than predicting none. So the check supports a large change's direction, and not its size. Most measured doses are unknown, and two values are inferred from abstracts. The other elements, and the gap, thickness and energy, are unchecked.", "properties": {"threshold shift": {"bar": "missed, with differences between layers 0.32 V off, where 0.25 was allowed and predicting no change gives 0.44, and two of three measured positive shifts not reproduced", "least_change_taken_as_resolved": "0.75 V"}}}, "limits": "There is no silicon channel, gate metal or fixed charge, and the layer was put at the interface by hand. The potentials have no explicit long-range electrostatics. PET-MAD's energies favour large dipoles more than r²SCAN's do, so it probably exaggerates differences between layers. The slab's free faces can set its gap. The melt's height is fixed by an assumed volume for each oxide, which the added thickness mostly repeats.", "caution": "Some of these results are doubtful; see the notes after them.", "zero_of_the_shifts": "The blank only adds HfO₂ to HfO₂, which should shift nothing, yet its vacuum step lies 0.26 ± 0.05 V from that of the stack with no layer, for an unknown cause. So the zero of these shifts is unsure by about that much, and those from the blank were mostly more negative than the measured ones. This layer's mean shift is negative from the blank and positive from the stack with no layer, so the calculation doesn't show which way it moves a threshold.", "cells": 126, "threshold_shift_V": {"mean": -0.225, "standard_error": 0.073}, "added_thickness_angstrom": {"mean": 2.879, "standard_error": 0.025}, "slab_gap_r2SCAN_plus_HSE06_opening_eV": {"mean": 2.969, "standard_error": 0.047}, "energy_per_cation_from_crystalline_oxide_eV": {"mean": 0.042, "standard_error": 0.031}, "single_cells_shifts_V": [-0.61, -2.3, -0.27, -1.89, 0.02, -0.27, -1.05, -1.36, 0.42, 0.09, -1.13, 0.01, -1.16, -0.39, -1.17, -1.19, -0.05, -1.75, -0.15, -0.16, 0.19, 0.55, 0.99, 0.13, -0.21, -1.14, -0.59, -1.49, -0.22, 0.11, 0.19, -0.34, -0.28, -0.44, -0.41, -0.45, 0.38, 0.8, -0.39, 0.62, -0.62, 0.88, -0.65, -1.34, -0.21, 0.89, -0.12, 0.92, -0.27, -0.63, 0.39, 0.69, 0.28, 1.25, 1.21, -0.25, -0.59, -0.29, -0.96, -0.51, -0.38, 0.11, 1.26, -0.18, 0.73, -0.06, 1.72, 0.32, 0.61, 0.76, -0.18, -0.91, 0.56, -2.08, -0.15, -1.0, 0.35, -0.56, -0.27, -0.07, -0.9, -1.3, 0.09, -0.78, -0.52, -1.04, 0.24, -1.19, -0.0, 0.38, 0.99, -0.02, 0.06, 0.35, -0.86, -1.71, -0.71, -2.15, 0.04, -2.24, -0.12, -0.93, 0.2, 0.02, -0.31, 1.63, 0.12, -1.18, -0.46, -1.51, -0.09, 0.67, -0.25, 0.39, -0.01, -0.91, 1.11, -0.22, -0.12, 0.69, 0.29, -0.6, -1.11, -0.64, 1.73, 0.33], "report": "Means over 126 cells, each ± its standard error. Learned potentials melted, quenched and relaxed them, and r²SCAN relaxed their middles further.\nLeft out: 2 because the gap was under 0.2 eV.\nThreshold shift from the blank: −0.22 ± 0.07 V. Single cells scatter by 0.82 V, with quartiles of −0.65, −0.20 and +0.29 V.\nThat is a dipole of −0.08 ± 0.03 D for each added cation, counted positive where the hafnia's side is positive.\nFrom the stack with no layer, the shift would be +0.04 ± 0.07 V. The check against measurements didn't settle which zero is better. The two zeros give opposite signs here.\nFormal ionic charges on the same atoms, with no electronic screening, would give −0.74 ± 0.36 V from the blank.\nIn 4 of the cells, HSE06 at fixed atoms moves the shift by −0.05 ± 0.02 V. That isn't included.\nNo measured shift was compared for Ho.\nNo measured shift was compared for U.\nHo: effective coordination number 5.3, with Ho–O bonds of 2.25 Å. Of its oxygens, 43% also bind Si and 55% Hf. Its depths have a standard deviation of 2.2 Å.\nU: effective coordination number 4.5, with U–O bonds of 2.02 Å. Of its oxygens, 22% also bind Si and 48% Hf. Its depths have a standard deviation of 1.8 Å.\nAgainst the stack with no layer, Si–O–Si bridges change by −2.6 ± 0.2 a cell, and oxygens on just one Si by +5.3 ± 0.4. Against the blank, whose HfO₂ itself opens about two bridges, they change by −0.5 ± 0.2 and +1.2 ± 0.4.\nThickness added to the stack with no layer: +2.88 ± 0.03 Å. The melt was held 3.01 Å taller, by an assumed 41.5 Å³ for each added cation with its oxygen, so this thickness mostly repeats an input.\nGap of the whole slab: 2.97 ± 0.05 eV, against 5.09 in the blank. It is r²SCAN's mean of 1.54 eV, plus the 1.42 eV that HSE06 adds in 4 of the cells.\nIn r²SCAN the highest filled state lies 94% on O, with 35% in the two unmelted outer layers. In r²SCAN the lowest empty state lies 89% on U, 10% on O, with 0% in the two unmelted outer layers. A state's shares are as our DFT code divides it among the atoms, and another division would give other shares.\nEnergy to take in a cation from Ho₂O₃ (space group 206, relaxed in r²SCAN in VASP) and UO₃ (space group 19, relaxed in r²SCAN in VASP): +0.04 ± 0.03 eV. It includes what the fast quench leaves in the glass.\nThe learned potential is poor for open 4f shells, so it melted Y in place of Ho, and only the DFT relaxation tells the two apart. There Ho is trivalent, with its 4f electrons held in the core, so their levels are left out of the gap.\nr²SCAN's root mean square force on the melted atoms was 0.30 eV/Å before it relaxed them. The largest force left in a cell has a median of 0.10 eV/Å, and is at most 1.84.", "notes_on_the_results": {"known_limit": "Where our DFT code holds a lanthanide's 4f shell in the core, it uses pslibrary's PAW files with an added f projector. That projector was set by agreement with VASP, so a repeat in VASP isn't wholly independent. "}, "run_times": ["melt and quench of 2 cells with the learned potential PET-MAD, 64 runs (167 atoms): 2,405 to 5,706 s each on 4 vCPUs (AMD EPYC, Intel Xeon).", "r²SCAN relaxation in our DFT code, 128 runs (167 atoms): 357 to 2,439 s each on 16 vCPUs (AMD EPYC, Intel Xeon).", "HSE06 single point in our DFT code, 4 runs (167 atoms): 671 to 1,507 s each on 16 vCPUs (AMD EPYC, Intel Xeon)."]}